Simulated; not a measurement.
{"formula": "Cs4CmO4", "space_group": "C2/m", "property": "band gap", "method": {"name": "HSE06, without phonons or spin–orbit coupling, but for the values that name the coupling", "program": "dft", "known_error": "We have no test on such magnets, and in our tests on four magnetic dioxides of actinides HSE06 missed the measured gap by 0.3 eV on average."}, "notes": ["Whether the gap is direct is judged in the zone of the magnetic cell, which is twice as large as the crystal's primitive cell and folds its bands.", "That is with the moments along c, and is only an estimate, since a magnet's band edges may be other states in the two methods.", "The remaining notes are on the crystal's structure and ground state.", "Nearly all the compounds of Cm from which the hull is built are copies of like elements' compounds, so a missing competing phase is likelier than usual.", "A partly filled 5f shell has several states in r²SCAN, and a calculation can end in one that is up to 0.1 eV per atom above the lowest, with another gap and another ranking of the magnetic orders.", "The ground state's moments on curium are the spins alone, without the orbital moments that spin–orbit coupling brings. The real moments on curium, and their order, may be quite different, or they may vanish.", "r²SCAN puts the filled 5f levels of curium too high and the empty ones too low, so the real gap may be much wider than r²SCAN's, as it was by 1.5 to 2 eV in our tests of three dioxides.", "r²SCAN+rVV10 can choose the wrong magnetic order, or give one to a crystal that really has none."], "values": {"band_gap_eV": 1.88, "gap_type": "indirect", "least_direct_gap_eV": 1.97, "band_gap_with_spin_orbit_eV": 1.85}, "structure": {"cell": {"a": 13.702, "b": 3.761, "c": 9.945, "beta": 123.14}, "sites": [["Cs", "4i", 0.2028, 0, 0.8071], ["Cs", "4i", 0.4018, 0, 0.6095], ["Cm", "2a", 0, 0, 0], ["O", "4i", 0.1499, 0, 0.2349], ["O", "4i", 0.426, 0, 0.0718]], "relaxed_in": "r²SCAN+rVV10", "starting_structure": "a guess, made by putting other elements into another crystal's structure, with its cell estimated from like compounds, by learned potentials and a fit to DFT's volumes"}, "ground_state": {"method": "r²SCAN+rVV10", "program": "dft", "energy_above_hull_meV_per_atom": 0, "band_gap_eV": 0.74, "band_gap_with_spin_orbit_eV": 0.7, "magnetic_order": "antiferromagnetic"}, "notes_on_the_results": {"notes": ["The gap with spin–orbit coupling is HSE06's, less the 0.03 eV that the coupling takes from the gap in r²SCAN+rVV10 on this structure."]}, "run_times": {"this_property": ["HSE06 single point with band energies, 2 runs (18 atoms, 18 k-points, bands at 8 k-points, spin-polarised): 9.1 to 13 min each on 16 vCPUs (Intel Xeon).", "PBEsol+U single point, 2 runs (18 atoms, 8 k-points, spin-polarised): 18 to 30 s each on 4 vCPUs (Intel Xeon).", "PBEsol+U search for the lowest filling of the orbitals (18 atoms, 8 k-points, spin-polarised, light settings): 14 s on 4 vCPUs (Intel Xeon).", "Together these used 6.0 vCPU-hours."]}}